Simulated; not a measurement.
{"formula": "LiCdPdF6", "space_group": "P4_2nm", "property": "magnetic ground state among collinear orders", "method": {"name": "r²SCAN", "program": "dft", "known_error": "On insulators without a U in our tests, it told rightly whether a magnet has a net moment or is an antiferromagnet in 124 of 135, missed measured ordered moments by 0.4 μB on average, and gave an order to 9 of 22 that really have none. Its competing phases and elements may have used any of our builds. Put on one zero, their energies agreed within 0.13 meV per atom in nine of ten, but about one magnetic run in fifty ended in another state."}, "notes": ["The moments are spins alone, and a site's is that within a sphere whose radius is about 0.4 of its atom's shortest bond.", "A label such as F1 counts that element's sites, in the structure's order."], "caution": "Some of these results are doubtful; see the notes after them.", "structure": {"cell": {"a": 4.794, "c": 10.004}, "sites": [["Li", "2a", 0, 0, 0], ["Cd", "2a", 0, 0, 0.3454], ["Pd", "2a", 0, 0, 0.6745], ["F", "4c", 0.1833, 0.1833, 0.8422], ["F", "4c", 0.2058, 0.2058, 0.5198], ["F", "4c", 0.2146, 0.2146, 0.1706]], "relaxed_in": "r²SCAN", "starting_structure": "a calculated one from the Alexandria database"}, "values": {"magnetic_order": "ferromagnetic", "kind_of_order_is_decided_in_this_method": false, "net_moment_μB_per_formula_unit": 1.0, "magnetisation_T": 0.1, "site_moments_μB": {"Pd": 0.62, "F1": 0.07, "F2": 0.08}, "list_of_orders": [{"order": "parallel spins", "energy_meV_per_magnetic_atom": 0}, {"order": "spins opposed in none of the Pd–Pd pairs at 4.79 Å and half at 6.04 Å", "energy_meV_per_magnetic_atom": 0.3}, {"order": "spins opposed in all of the Pd–Pd pairs at 4.79 Å and half at 6.04 Å", "energy_meV_per_magnetic_atom": 0.4}, {"order": "spins opposed in half of the Pd–Pd pairs at 4.79 Å and half at 6.04 Å", "energy_meV_per_magnetic_atom": 0.4}]}, "ground_state": {"method": "r²SCAN", "program": "dft", "energy_above_hull_meV_per_atom": 52}, "notes_on_the_results": {"notes": ["By their coarse meshes of k-points, the list's energies can be several meV off.", "The lowest orders that were compared lie within 1 meV per magnetic atom of each other, so in this method the crystal would order only below about 10 K, if at all, unless other pairs of spins couple more strongly.", "The magnetic order is undecided, since the lowest states are too close to rank with confidence. One of them has opposed spins and no net moment, and the values are for another.", "This is the lowest state found from eight collinear starts. The list's distances and energies, per Pd, are from rougher runs with fewer k-points, on the structure relaxed from parallel spins. With the full k-points, and relaxed only where that promised a gain, the best other state of short period (spins opposed in all of the pairs at 4.79 Å and half at 6.04 Å) lies 0.5 meV per Pd higher. An order that turns over less often, as with two layers up and two down, or unevenly, as with one spin in four, lies closer to parallel spins, at +0.3 meV per Pd with the full k-points, but isn't counted as the best other state. At least one more order whose period is longer than the shortest in its direction lies closer too, and isn't counted either. In the rougher runs, an opposed order at +0.4 meV per Pd has a gap in r²SCAN that is 0.16 eV wider than parallel spins'. The list leaves out further states, from +0.7 up.", "Without a U, the gap in r²SCAN of a compound with moments on an open d shell can be several times too narrow."]}}